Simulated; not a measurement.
{"formula": "Sr2YbNbO6", "space_group": "P2_1/c", "property": "band gap and magnetic moments under pressure", "method": {"name": "r²SCAN, from cells of slightly less and more volume with the shape and atoms relaxed, at 0 K", "program": "dft", "known_error": "In our tests of r²SCAN on nine mostly stiff crystals without moments, the gap's dE/d ln V was on average 1.0 eV from the measured one and its dE/dP 7 meV per GPa, though a soft crystal's error per GPa can be many times that, and those tests say nothing of a magnet's slopes."}, "notes": ["The slopes leave out spin–orbit coupling, which can change them.", "The remaining notes are on the crystal's structure and ground state.", "r²SCAN binds trivalent Yb too weakly, by about 0.6 eV for each Yb atom beyond its usual error, and divalent YbCl₂ by 0.4, in our tests against measurement. It also puts Yb's filled 4f levels too high, which narrows the gap of a compound of divalent Yb or closes it.", "Beside the open 4f shell of trivalent Ce, Eu or Yb, the gap in r²SCAN usually opens at the 4f levels, and was 4 to 8 times too narrow in our tests on five oxides.", "With spin–orbit coupling a gap in r²SCAN is usually too narrow, so it needn't be nearer the real one than the gap without.", "r²SCAN can choose the wrong magnetic order, or give one to a crystal that really has none."], "caution": "Some of these results are doubtful; see the notes after them.", "structure": {"cell": {"a": 5.787, "b": 5.833, "c": 10.012, "beta": 125.1}, "sites": [["Sr", "4e", 0.2572, 0.0334, 0.7498], ["Yb", "2a", 0, 0, 0], ["Nb", "2d", 0.5, 0, 0.5], ["O", "4e", 0.1865, 0.0221, 0.2631], ["O", "4e", 0.2659, 0.7023, 0.0385], ["O", "4e", 0.3433, 0.226, 0.0429]], "relaxed_in": "r²SCAN", "starting_structure": "a measured one from the Crystallography Open Database"}, "values": {"gap_slope_with_pressure_meV_per_GPa": null, "gap_slope_with_log_volume_eV": null, "least_direct_gap_slope_with_log_volume_eV": null, "log_moment_slope_with_log_volume": null, "hydrostatic_bulk_modulus_GPa": 153}, "ground_state": {"method": "r²SCAN", "program": "dft", "energy_above_hull_meV_per_atom": 0, "band_gap_eV": 1.04, "band_gap_with_spin_orbit_eV": 0.81, "magnetic_order": "antiferromagnetic"}, "notes_on_the_results": {"notes": ["With 2% less and more volume (steps of 0.02 in ln V), and the shape and atoms relaxed, in the same magnetic order, the pressure changes by +3.17 and −2.94 GPa, which is a bulk modulus of 153 GPa. Each 1% of volume changes a by 0.40%, b by 0.29% and c by 0.36%, and the angles too.", "The r²SCAN gap changes by −118 meV when squeezed and by −15 meV when stretched. Those make no single slope. The squeezed side alone gives a dE/d ln V of 5.91 eV and the stretched side −0.76, and neither counts as a result.", "The least direct gap changes by −130 meV when squeezed and by −15 meV when stretched. Those make no single slope. The squeezed side alone gives a dE/d ln V of 6.52 eV and the stretched side −0.75, and neither counts as a result.", "The integral of the spin density's size, which is 0.10 μB per atom, changes by +1.11% when squeezed and by −0.04% when stretched, but some spins turn over, so no slope is given.", "Its elastic constants didn't settle whether the structure is mechanically stable, and these results are for it with its symmetry kept.", "The remaining notes are on the crystal's structure and ground state.", "The ground state's band edges weren't searched for again with spin–orbit coupling, so its gap with that may be too wide."]}, "run_times": {"this_property": ["r²SCAN relaxation in a fixed cell, 6 runs (40 atoms, 80 k-points, spin-polarised): from 7.6 min (1 step) to 19 min (6 steps) on 16 vCPUs (AMD EPYC), summing to 82 min.", "r²SCAN relaxation in a fixed cell, 3 runs (40 atoms, 80 k-points, spin-polarised): from 28 min (6 steps) to 42 min (11 steps) on 32 vCPUs (AMD EPYC), summing to 99 min.", "r²SCAN relaxation in a fixed cell, with its SCF unconverged, 3 runs (40 atoms, 80 k-points, spin-polarised): 6.6 to 7.6 min each on 16 vCPUs (AMD EPYC), summing to 21 min.", "r²SCAN single point with band energies, 3 runs (40 atoms, 80 k-points, spin-polarised): from 5.6 min (bands at 26 k-points) to 7.0 min (bands at 27 k-points) on 16 vCPUs (AMD EPYC), summing to 19 min.", "Together these used 86 vCPU-hours."]}}